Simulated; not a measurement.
{"material": "amorphous Sc₀.₆Ti₀.₄O₁.₇ on monolayer MoS₂", "family": "amorphous insulators on monolayer channels", "design": {"channel": "MoS2", "host": "Sc", "guest": "Ti", "share": 0.4, "nitrogen": 0}, "what": "one periodic stack of amorphous Sc₀.₆Ti₀.₄O₁.₇ and monolayer MoS₂, with two interfaces", "formula": "Mo12Sc26Ti17H8O77S24", "method": "A stack is periodic, with one perfect trigonal prismatic sheet of 12 formula units between the two faces of a film of the insulator. The film was melted and quenched alone by the learned potential PET-MAD, with every mass set to 25 u, and four hydrogens on each face, which extra anions balance (two H₂O in an oxide). Restraints kept it within 21 Å, the anions apart, and each hydrogen on an anion near its face. That potential, with D3's dispersion, laid the sheet on the film and set the stack's height. Then r²SCAN+rVV10 relaxed its atoms for up to about eight steps at Γ, and r²SCAN at one other k-point lined up the sheet and the film's middle by the potentials at their atoms. The insulator's edges are medians over 6 cells of the glass alone, which PET-MAD quenched and r²SCAN relaxed. They are from PBE0 with 1/ε∞ of exact exchange, in one snapshot of PET-MAD's zero-point and 300 K vibrations. The sheet is cut from the 2H crystal, as r²SCAN+rVV10 relaxes that. Its edges are the free sheet's in HSE06, each moved as spin–orbit coupling moves r²SCAN's. The code is our DFT code, but for the crystal, the spin–orbit shifts and the glass's ε∞, which are VASP's.", "check_against_measurements": {"summary": "This method failed its check, against 20 barriers for holes by photoemission on MoS₂ and WS₂ of one or more layers. A change of insulator was 1.31 eV off (root mean square), where 0.5 was allowed and predicting no change gives 1.28. The values were 1.0 eV off, and the worst, one each of TiO₂ and ZnO, 2.5 eV. Three changes of channel on silica were 0.95 eV off, against 0.57. Six conduction edges by internal photoemission were from 0.4 eV too low to 1.4 eV too high. These figures are from before hydrogen was tethered to the anions in the melt. The channel's gap, which the barrier for electrons subtracts, is unchecked, as are the density, the permittivity and the bonds.", "properties": {}}, "caveats": ["The barriers rest on the dipoles of the film's faces, which the potential and the assumed amount of hydrogen set, and the standard errors leave that out. The potential feels no long-range field, and nothing keeps a film unpolarised. So a stack's barriers are for the film's middle, between faces whose own can differ by 2 eV. An insulator that is grown on a sheet may meet it quite differently, and its screening of the sheet's gap isn't included.", "A stack has a gap if r²SCAN gives it over 0.3 eV at its one k-point. The others are averaged in, and the mean is unsound if they are the majority.", "By our own rule, a cell is partly crystallised if its cations' strongest Bragg peak is over half a perfect crystal's. Glassy ones have 0.15 to 0.4 of it, and some lie between.", "The hybrid's gaps of these glasses can miss those of real films by about 2 eV either way. Silica's is 9.9 eV against a measured 8.9 (Afanas'ev and Stesmans, 2000).", "The quick quench leaves defects in some films, such as molecules of water, or silicon with under four anions."], "this_stack": {"electron_barrier_ev": 1.779, "hole_barrier_ev": 1.365, "r2scan_gap_at_one_k_point_ev": 2.104}, "mean_of_all_stacks": {"electron_barrier_ev": 1.557, "hole_barrier_ev": 1.588, "percent_with_a_gap": 100.0}, "partly_crystallised": false, "strongest_bragg_peak_of_the_cations": 0.259, "closest_pair_across_without_hydrogen": {"atoms": "S–Sc", "angstrom": 2.89}, "hydrogens_on_no_anion": 0, "oxygens_with_two_or_more_hydrogens": 0, "quench_ps": 14.1, "structure_from_learned_potential": {"lattice_angstrom": [[11.0, 0.0, 0.0], [-5.5, 9.526, 0.0], [0.0, 0.0, 23.905]], "sites_fractional": [["Mo", 0.156, 0.6716, 0.0737], ["S", 0.8238, 0.3399, 0.008], ["S", 0.8219, 0.338, 0.1382], ["Mo", 0.3238, 0.0054, 0.0728], ["S", 0.9897, 0.6716, 0.0083], ["S", 0.9898, 0.6726, 0.1386], ["Mo", 0.1562, 0.1728, 0.0734], ["S", 0.8221, 0.8381, 0.008], ["S", 0.8212, 0.8377, 0.1373], ["Mo", 0.3209, 0.5045, 0.0746], ["S", 0.9897, 0.1729, 0.0081], ["S", 0.9879, 0.1733, 0.1377], ["Mo", 0.4881, 0.8398, 0.0727], ["S", 0.1569, 0.5057, 0.009], ["S", 0.1549, 0.5055, 0.1394], ["Mo", 0.4883, 0.3377, 0.0742], ["S", 0.1561, 0.0059, 0.0082], ["S", 0.1583, 0.0053, 0.1372], ["Mo", 0.6557, 0.6715, 0.0736], ["S", 0.3227, 0.3399, 0.0091], ["S", 0.322, 0.3385, 0.1395], ["Mo", 0.8218, 0.0053, 0.0726], ["S", 0.4879, 0.6705, 0.009], ["S", 0.4893, 0.6746, 0.1385], ["Mo", 0.6557, 0.1732, 0.0723], ["S", 0.3212, 0.8379, 0.0078], ["S", 0.3227, 0.8396, 0.1383], ["Mo", 0.8235, 0.5051, 0.0737], ["S", 0.4887, 0.1729, 0.0079], ["S", 0.4898, 0.1711, 0.1383], ["Mo", 0.9891, 0.838, 0.073], ["S", 0.6553, 0.5038, 0.0095], ["S", 0.6566, 0.5054, 0.139], ["Mo", 0.9895, 0.3399, 0.0734], ["S", 0.6555, 0.0056, 0.0073], ["S", 0.6549, 0.0078, 0.1366], ["O", 0.4612, 0.9252, 0.4254], ["O", 0.642, 0.3434, 0.6948], ["O", 0.0887, 0.3971, 0.3835], ["Ti", 0.5378, 0.6562, 0.3937], ["O", 0.6884, 0.5325, 0.7712], ["Sc", 0.4989, 0.3862, 0.7417], ["O", 0.8796, 0.3657, 0.7169], ["Sc", 0.3876, 0.8515, 0.3413], ["Ti", 0.8617, 0.842, 0.4166], ["O", 0.1405, 0.987, 0.811], ["O", 0.9246, 0.5196, 0.428], ["Sc", 0.6021, 0.8293, 0.5245], ["O", 0.1101, 0.7702, 0.5184], ["O", 0.4649, 0.6256, 0.589], ["O", 0.8435, 0.2319, 0.3], ["Ti", 0.9037, 0.5916, 0.4911], ["Ti", 0.7143, 0.2032, 0.7046], ["Sc", 0.6987, 0.5603, 0.3094], ["Sc", 0.5815, 0.3808, 0.4238], ["Sc", 0.7838, 0.1076, 0.5965], ["O", 0.5123, 0.4744, 0.3632], ["O", 0.8161, 0.1112, 0.6849], ["Sc", 0.3834, 0.1929, 0.516], ["Sc", 0.9062, 0.3817, 0.3683], ["O", 0.189, 0.1312, 0.5489], ["Ti", 0.5507, 0.2156, 0.3174], ["O", 0.9738, 0.9911, 0.2349], ["O", 0.3467, 0.5705, 0.3829], ["Sc", 0.2281, 0.6557, 0.7057], ["O", 0.4435, 0.7825, 0.6895], ["O", 0.2152, 0.4976, 0.6503], ["O", 0.2071, 0.7397, 0.3877], ["O", 0.6738, 0.2016, 0.6184], ["O", 0.1791, 0.9978, 0.7076], ["O", 0.4105, 0.8199, 0.5344], ["O", 0.9012, 0.7662, 0.4758], ["O", 0.2563, 0.0243, 0.4618], ["O", 0.739, 0.8889, 0.4475], ["O", 0.2195, 0.8585, 0.2943], ["O", 0.4268, 0.368, 0.4732], ["O", 0.913, 0.0516, 0.5502], ["O", 0.3801, 0.2564, 0.6711], ["Sc", 0.5576, 0.5284, 0.5277], ["O", 0.188, 0.0786, 0.3101], ["Sc", 0.8395, 0.5335, 0.7189], ["O", 0.7183, 0.7311, 0.5604], ["O", 0.5673, 0.8084, 0.3449], ["O", 0.5083, 0.3602, 0.5795], ["O", 0.424, 0.1861, 0.371], ["Sc", 0.2246, 0.4229, 0.4496], ["O", 0.3839, 0.0778, 0.5885], ["O", 0.7435, 0.826, 0.6732], ["O", 0.0509, 0.6724, 0.6979], ["O", 0.2409, 0.741, 0.6202], ["O", 0.919, 0.8234, 0.7449], ["O", 0.3114, 0.3317, 0.7766], ["O", 0.0251, 0.8777, 0.602], ["Ti", 0.8316, 0.7768, 0.6195], ["Sc", 0.2676, 0.782, 0.4701], ["O", 0.4884, 0.2929, 0.2693], ["Ti", 0.0989, 0.8471, 0.7591], ["Sc", 0.2697, 0.5993, 0.5673], ["O", 0.74, 0.8668, 0.8027], ["O", 0.6994, 0.9345, 0.2489], ["Ti", 0.2093, 0.1444, 0.765], ["O", 0.4973, 0.5482, 0.689], ["O", 0.7045, 0.5087, 0.4859], ["O", 0.4107, 0.168, 0.7744], ["Sc", 0.8834, 0.0979, 0.4684], ["O", 0.7301, 0.6837, 0.3788], ["Sc", 0.5303, 0.737, 0.2588], ["Sc", 0.3417, 0.3141, 0.3192], ["Ti", 0.0819, 0.7268, 0.3328], ["Sc", 0.3443, 0.4137, 0.6328], ["O", 0.7487, 0.6777, 0.8921], ["Ti", 0.1893, 0.0734, 0.3998], ["Ti", 0.0826, 0.2406, 0.5622], ["O", 0.0216, 0.0274, 0.444], ["O", 0.337, 0.6894, 0.286], ["Ti", 0.9808, 0.9153, 0.3018], ["Ti", 0.2058, 0.5168, 0.3246], ["O", 0.478, 0.06, 0.682], ["Sc", 0.7273, 0.0277, 0.3267], ["O", 0.9669, 0.6659, 0.8043], ["Ti", 0.6066, 0.0856, 0.451], ["O", 0.0466, 0.8724, 0.3736], ["O", 0.2614, 0.4057, 0.5511], ["O", 0.2359, 0.3989, 0.2851], ["O", 0.7665, 0.1556, 0.4054], ["O", 0.0458, 0.2783, 0.4879], ["O", 0.7023, 0.3779, 0.3489], ["Sc", 0.0398, 0.6897, 0.6079], ["Sc", 0.071, 0.9342, 0.5135], ["O", 0.9107, 0.7214, 0.2926], ["O", 0.8748, 0.9614, 0.343], ["Sc", 0.209, 0.0817, 0.6314], ["Ti", 0.548, 0.7221, 0.6574], ["Sc", 0.4331, 0.9163, 0.6138], ["Ti", 0.5299, 0.2453, 0.6309], ["O", 0.8263, 0.6219, 0.6424], ["O", 0.1522, 0.4743, 0.7537], ["O", 0.1466, 0.2262, 0.6406], ["O", 0.9304, 0.5301, 0.5568], ["O", 0.0379, 0.5419, 0.3115], ["O", 0.043, 0.147, 0.7455], ["O", 0.5595, 0.2119, 0.4724], ["Ti", 0.4374, 0.0273, 0.7554], ["Sc", 0.8569, 0.9712, 0.7359], ["O", 0.226, 0.249, 0.3941], ["Sc", 0.7927, 0.7049, 0.8151], ["O", 0.6914, 0.0579, 0.5115], ["O", 0.9723, 0.2898, 0.6025], ["O", 0.5456, 0.0425, 0.3118], ["O", 0.6295, 0.1047, 0.7696], ["O", 0.6134, 0.9047, 0.6053], ["O", 0.5965, 0.6101, 0.2596], ["O", 0.5197, 0.6505, 0.4702], ["O", 0.2165, 0.5843, 0.4868], ["Sc", 0.0405, 0.3125, 0.6899], ["O", 0.2793, 0.8435, 0.7631], ["H", 0.7862, 0.9523, 0.231], ["H", 0.8847, 0.2602, 0.2635], ["H", 0.2304, 0.0213, 0.2984], ["H", 0.051, 0.042, 0.2094], ["H", 0.2153, 0.4466, 0.7707], ["H", 0.6861, 0.8864, 0.8288], ["H", 0.7067, 0.6141, 0.9227], ["H", 0.0018, 0.6236, 0.83]]}, "structure_after_r2scan": {"lattice_angstrom": [[11.0, 0.0, 0.0], [-5.5, 9.526, 0.0], [0.0, 0.0, 23.905]], "sites_fractional": [["Mo", 0.1485, 0.6862, 0.0731], ["S", 0.8164, 0.3543, 0.0073], ["S", 0.8143, 0.3525, 0.1383], ["Mo", 0.3156, 0.0194, 0.0719], ["S", 0.982, 0.6861, 0.0074], ["S", 0.9822, 0.687, 0.1385], ["Mo", 0.1485, 0.186, 0.0731], ["S", 0.8143, 0.8523, 0.0073], ["S", 0.8145, 0.8513, 0.1374], ["Mo", 0.3142, 0.5188, 0.0741], ["S", 0.9818, 0.1863, 0.0077], ["S", 0.9807, 0.1862, 0.138], ["Mo", 0.4815, 0.8539, 0.0726], ["S", 0.1492, 0.5194, 0.0081], ["S", 0.1472, 0.5195, 0.139], ["Mo", 0.4809, 0.3521, 0.0734], ["S", 0.1481, 0.0199, 0.0071], ["S", 0.1505, 0.0188, 0.1372], ["Mo", 0.6486, 0.6858, 0.0731], ["S", 0.3147, 0.3534, 0.0082], ["S", 0.3146, 0.3515, 0.1392], ["Mo", 0.8143, 0.019, 0.0727], ["S", 0.4808, 0.685, 0.0083], ["S", 0.4826, 0.6884, 0.1388], ["Mo", 0.6482, 0.1872, 0.0719], ["S", 0.3146, 0.8519, 0.0071], ["S", 0.3153, 0.8538, 0.1382], ["Mo", 0.8157, 0.52, 0.0731], ["S", 0.4815, 0.1872, 0.0069], ["S", 0.4814, 0.1849, 0.1379], ["Mo", 0.9816, 0.8527, 0.0725], ["S", 0.6474, 0.5181, 0.0085], ["S", 0.6488, 0.5188, 0.1384], ["Mo", 0.9818, 0.3533, 0.073], ["S", 0.6482, 0.0196, 0.0069], ["S", 0.6477, 0.0221, 0.137], ["O", 0.4629, 0.917, 0.4267], ["O", 0.6447, 0.3372, 0.6949], ["O", 0.0907, 0.3855, 0.3822], ["Ti", 0.5398, 0.6541, 0.3933], ["O", 0.6924, 0.527, 0.7716], ["Sc", 0.5026, 0.3814, 0.7417], ["O", 0.883, 0.3597, 0.7161], ["Sc", 0.3859, 0.8453, 0.3416], ["Ti", 0.86, 0.8354, 0.4153], ["O", 0.143, 0.9823, 0.8118], ["O", 0.9393, 0.5211, 0.4302], ["Sc", 0.6017, 0.8231, 0.524], ["O", 0.1121, 0.7679, 0.5189], ["O", 0.4646, 0.6182, 0.5891], ["O", 0.806, 0.2336, 0.2998], ["Ti", 0.9064, 0.5884, 0.4919], ["Ti", 0.7163, 0.1975, 0.7042], ["Sc", 0.6938, 0.5508, 0.3068], ["Sc", 0.5827, 0.3759, 0.4227], ["Sc", 0.7858, 0.1006, 0.5969], ["O", 0.513, 0.4727, 0.363], ["O", 0.8194, 0.1053, 0.6849], ["Sc", 0.384, 0.1891, 0.5155], ["Sc", 0.9116, 0.382, 0.3707], ["O", 0.1896, 0.1244, 0.5488], ["Ti", 0.584, 0.2253, 0.3162], ["O", 0.9816, 0.0011, 0.2348], ["O", 0.3477, 0.5695, 0.3834], ["Sc", 0.2298, 0.6497, 0.7063], ["O", 0.4451, 0.7754, 0.6898], ["O", 0.2162, 0.4911, 0.6506], ["O", 0.2064, 0.7395, 0.3882], ["O", 0.6749, 0.1929, 0.6194], ["O", 0.1803, 0.9939, 0.7082], ["O", 0.4099, 0.8117, 0.5349], ["O", 0.9014, 0.7617, 0.4751], ["O", 0.2548, 0.0214, 0.46], ["O", 0.7384, 0.8835, 0.4467], ["O", 0.2178, 0.8489, 0.2932], ["O", 0.428, 0.3648, 0.4734], ["O", 0.9139, 0.0448, 0.5493], ["O", 0.3834, 0.2503, 0.6707], ["Sc", 0.5612, 0.5238, 0.5275], ["O", 0.1942, 0.0745, 0.3102], ["Sc", 0.8432, 0.527, 0.7191], ["O", 0.7192, 0.7268, 0.5612], ["O", 0.5684, 0.8065, 0.344], ["O", 0.5092, 0.3555, 0.5794], ["O", 0.4496, 0.1953, 0.3669], ["Sc", 0.2297, 0.4162, 0.4495], ["O", 0.3867, 0.0735, 0.588], ["O", 0.7458, 0.8233, 0.6738], ["O", 0.0523, 0.6661, 0.698], ["O", 0.2424, 0.735, 0.6209], ["O", 0.9209, 0.8185, 0.7451], ["O", 0.3142, 0.3274, 0.7756], ["O", 0.0265, 0.8737, 0.6026], ["Ti", 0.8329, 0.7721, 0.6205], ["Sc", 0.2671, 0.7732, 0.4704], ["O", 0.5325, 0.3209, 0.2709], ["Ti", 0.1015, 0.8429, 0.7601], ["Sc", 0.2693, 0.5916, 0.5677], ["O", 0.7424, 0.8606, 0.8041], ["O", 0.7009, 0.9373, 0.248], ["Ti", 0.2107, 0.1397, 0.7653], ["O", 0.501, 0.5417, 0.6883], ["O", 0.7075, 0.503, 0.4852], ["O", 0.4131, 0.1634, 0.7743], ["Sc", 0.8829, 0.0937, 0.468], ["O", 0.7301, 0.6795, 0.3774], ["Sc", 0.5303, 0.7374, 0.2576], ["Sc", 0.3558, 0.3065, 0.3191], ["Ti", 0.0804, 0.7198, 0.3322], ["Sc", 0.3466, 0.408, 0.6327], ["O", 0.7699, 0.6771, 0.8942], ["Ti", 0.181, 0.0654, 0.3997], ["Ti", 0.0843, 0.2332, 0.5619], ["O", 0.0197, 0.0229, 0.4429], ["O", 0.3366, 0.6818, 0.2861], ["Ti", 0.979, 0.9081, 0.2997], ["Ti", 0.2099, 0.507, 0.324], ["O", 0.477, 0.0536, 0.6819], ["Sc", 0.7229, 0.0201, 0.3272], ["O", 0.97, 0.6607, 0.804], ["Ti", 0.6065, 0.0802, 0.4511], ["O", 0.0429, 0.8658, 0.3715], ["O", 0.2627, 0.3989, 0.5515], ["O", 0.2451, 0.3898, 0.2865], ["O", 0.7681, 0.1507, 0.4054], ["O", 0.0494, 0.2712, 0.4872], ["O", 0.718, 0.3893, 0.3549], ["Sc", 0.0425, 0.687, 0.6087], ["Sc", 0.0693, 0.9286, 0.5136], ["O", 0.9092, 0.7172, 0.2898], ["O", 0.8744, 0.9567, 0.342], ["Sc", 0.211, 0.0758, 0.6316], ["Ti", 0.55, 0.7164, 0.6569], ["Sc", 0.434, 0.9104, 0.6135], ["Ti", 0.5317, 0.2398, 0.6305], ["O", 0.828, 0.6175, 0.6431], ["O", 0.1529, 0.468, 0.7543], ["O", 0.1486, 0.2195, 0.6408], ["O", 0.9346, 0.5273, 0.5576], ["O", 0.0407, 0.5354, 0.3127], ["O", 0.0443, 0.1416, 0.7458], ["O", 0.5577, 0.2056, 0.4722], ["Ti", 0.4391, 0.0219, 0.7553], ["Sc", 0.8574, 0.967, 0.7369], ["O", 0.2357, 0.2456, 0.393], ["Sc", 0.7972, 0.7004, 0.8151], ["O", 0.6916, 0.0522, 0.5116], ["O", 0.9746, 0.2826, 0.6023], ["O", 0.542, 0.0336, 0.3131], ["O", 0.6313, 0.0982, 0.7686], ["O", 0.6141, 0.8982, 0.6049], ["O", 0.6003, 0.6152, 0.2584], ["O", 0.5215, 0.645, 0.47], ["O", 0.2187, 0.5767, 0.4867], ["Sc", 0.0432, 0.3066, 0.6902], ["O", 0.2802, 0.8383, 0.7628], ["H", 0.7897, 0.9555, 0.2317], ["H", 0.8432, 0.2638, 0.2627], ["H", 0.2328, 0.0141, 0.2984], ["H", 0.0486, 0.0993, 0.2294], ["H", 0.216, 0.4403, 0.7715], ["H", 0.6929, 0.8839, 0.8312], ["H", 0.7225, 0.5994, 0.9193], ["H", 0.0036, 0.6189, 0.8307]]}, "definitions": "The barrier for holes is the channel's valence edge less the insulator's, and that for electrons is the insulator's conduction edge less the channel's. By our own rule, the glass's valence edge passes over one filled level for every 20 anions, which in oxides usually puts it 0.2 to 0.7 eV under the highest, and with nitrogen can put it further. Its conduction edge passes over up to as many empty levels that are spread over fewer than ten atoms.", "run_times": ["r²SCAN and HSE06 on the channel in our DFT code, 2 runs (3 to 12 atoms): 8 to 30 s each on 16 vCPUs (AMD EPYC, Intel Xeon).", "melt, quench and vibrations of the glass with PET-MAD, 6 runs (108 atoms): 1,281 to 2,616 s each on 4 vCPUs (AMD EPYC, Intel Xeon).", "r²SCAN relaxation of the glass in our DFT code, 6 runs (108 atoms): 129 to 663 s each on 16 vCPUs (AMD EPYC, Intel Xeon).", "levels of the glass in our DFT code, once with HSE06 and twice with dielectric-dependent PBE0, 6 runs (108 atoms): 391 to 522 s each on 16 vCPUs (AMD EPYC, Intel Xeon).", "melt and quench of the film with PET-MAD, 16 runs (128 atoms): 1,856 to 2,106 s each on 4 vCPUs (AMD EPYC).", "relaxation of the sheet on the film with PET-MAD and D3, 16 runs (164 atoms): 491 to 1,086 s each on 4 vCPUs (AMD EPYC).", "r²SCAN+rVV10 relaxation of the stack in our DFT code, 16 runs (164 atoms): 78 to 210 s each on 16 vCPUs (AMD EPYC, Intel Xeon)."]}